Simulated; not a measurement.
{"formula": "Tl3P11", "space_group": "Cm", "property": "refractive index and optical absorption", "method": {"name": "r²SCAN+rVV10 by independent particles, moved to HSE06's gap, without excitons, local fields, phonons or spin–orbit coupling", "program": "dft", "known_error": "In our tests on 54 crystals with direct gaps over 1.2 eV, it missed the refractive index measured below the gap by 3% on average, while Abbe numbers were about a quarter too high, and absorption near the edge was often only half the measured."}, "notes": ["If p, d or f levels of Tl form a band edge, spin–orbit coupling mixes them, which can brighten a weak or forbidden transition, though not one that parity forbids, and can shrink the spread between polarisations.", "Coordinates of k are in the reciprocal axes of the conventional cell.", "The remaining notes are on the crystal's structure and ground state.", "Without spin–orbit coupling, a narrow gap in r²SCAN+rVV10 of a compound of Sb, Te, Hg or Tl can be too wide as well as too narrow.", "With spin–orbit coupling a gap in r²SCAN+rVV10 is usually too narrow, so it needn't be nearer the real one than the gap without."], "caution": "Some of these results are doubtful; see the notes after them.", "values": {"refractive_index_at_long_wavelengths": 3.64, "electronic_permittivity": 13.2, "refractive_index_at_589_nm": 3.91, "refractive_index_at_589_nm_by_polarisation": {"nearly perpendicular to the ab plane": 3.49, "along b": 4.03, "at 4° from a": 4.19}, "birefringence_at_long_wavelengths": 0.025, "birefringence_at_589_nm": 0.696, "abbe_number": null, "onset_of_direct_absorption_at_1_per_μm_eV": 1.2, "onset_above_band_gap_eV": 0.36, "onset_of_direct_absorption_at_10_per_μm_eV": 1.46, "direct_absorption_at_589_nm_per_μm": 23, "efficiency_of_an_ideal_solar_cell_0.5_μm_thick_by_direct_absorption_percent": 20.1}, "structure": {"cell": {"a": 12.926, "b": 9.091, "c": 6.73, "beta": 121.95}, "sites": [["Tl", "2a", 0, 0, 0], ["Tl", "2a", 0.2547, 0, 0.0733], ["Tl", "2a", 0.5017, 0, 0.7073], ["P", "2a", 0.1398, 0, 0.5322], ["P", "2a", 0.4832, 0, 0.1142], ["P", "2a", 0.7857, 0, 0.044], ["P", "4b", 0.0422, 0.1957, 0.5462], ["P", "4b", 0.0825, 0.3021, 0.2854], ["P", "4b", 0.2749, 0.3751, 0.5228], ["P", "4b", 0.3402, 0.3176, 0.287]], "relaxed_in": "r²SCAN+rVV10", "starting_structure": "a calculated one from the Open Quantum Materials Database"}, "ground_state": {"method": "r²SCAN+rVV10", "program": "dft", "energy_above_hull_meV_per_atom": 81, "magnetic_order": "none"}, "notes_on_the_results": {"notes": ["Every transition is moved up by 0.30 eV, which makes the least direct gap 1.17 eV, as in HSE06. The band gap in HSE06 is 0.84 eV, and without phonons nothing is absorbed between the two.", "The transition across r²SCAN+rVV10's least direct gap, at a point near k = (0.76, 0, −0.34), is weak: its Kane energy 2|p|²/m is 0.49 eV, as a mean over polarisations. The first transition at that point whose mean Kane energy is 1 eV or more lies 1.51 eV higher.", "Some polarisation reaches 1 per μm at 1.17 eV, and at 1.31 eV all of them do, a spread of 0.14 eV. The first polarisation lies at 22° from c and the last at 48° from a, 84° apart.", "Up to 8 eV, the mean ε₂, smoothed by 0.1 eV, has peaks of 9.3 at 1.7 eV and 14 at 3.7 eV.", "Light of 589 nm lies above the direct gap, so the index there is the real part of a complex one, which we haven't tested and which can change fast with the wavelength. The mean index doesn't rise from 656 nm to 486, where it is 3.74 and 3.73, so it has no Abbe number.", "Sunlight (AM1.5G) offers 52.5 mA/cm² above the band gap of 0.84 eV, of which a film 500 nm thick on a mirror, with no reflection at its front, absorbs 39.9 by direct transitions. With only the radiative loss of a perfect absorber with that gap, a film's efficiency would be 20.1%.", "Spin–orbit coupling, which is left out, narrows the least direct gap by 0.13 eV, and may move the onsets by as much.", "The onsets share the error of HSE06's gap. In our tests on 27 semiconductors to which it gave under 1 eV, HSE06 missed the measured gap by 0.2 eV on average."]}, "run_times": {"this_property": ["HSE06 single point with band energies (14 atoms, 45 k-points, bands at 13 k-points): 55 s on 16 vCPUs (AMD EPYC).", "r²SCAN+rVV10 single point with independent-particle optics (14 atoms, 96 k-points, 48-point k-mesh for the optics, 109 bands, k·p interpolation between the k-points): 45 s on 16 vCPUs (Intel Xeon).", "r²SCAN+rVV10 single point with independent-particle optics (14 atoms, 96 k-points, 1 k-point for the optics, 21 empty bands): 30 s on 16 vCPUs (Intel Xeon).", "Together these used 35 vCPU-minutes."]}}